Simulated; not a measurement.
{"formula": "SrGa2As2", "space_group": "P2/m", "property": "point defect", "of": {"defect": "Sn on As's site", "site": ["As", "2n", 0.2594, 0.5, 0.5343]}, "method": {"name": "r²SCAN supercell at one k-point, searched from several starting structures in PBEsol, corrected for its size, and set against HSE06's band edges", "program": "VASP 6.6.1, with our DFT code for the band edges and the permittivity, and pydefect 0.10.1 for the correction", "known_error": "Twenty-four acceptors' levels were 0.26 eV from measured ones on average, and mostly too deep; formation energies were 0.5 eV off for Schottky and Frenkel pairs, nearly all in halides, and a like calculation of neutral oxygen vacancies was 0.8 eV off."}, "notes": ["Only the nearest neighbours are listed, so longer bonds may be left out."], "structure": {"cell": {"a": 9.621, "b": 4.056, "c": 12.559, "beta": 95.84}, "sites": [["Sr", "1a", 0, 0, 0], ["Sr", "1g", 0.5, 0, 0.5], ["Sr", "2n", 0.2011, 0.5, 0.2758], ["Ga", "2m", 0.1077, 0, 0.5633], ["Ga", "2m", 0.4, 0, 0.0533], ["Ga", "2n", 0.196, 0.5, 0.8238], ["Ga", "2n", 0.3932, 0.5, 0.7198], ["As", "2m", 0.0522, 0, 0.7576], ["As", "2m", 0.4504, 0, 0.2536], ["As", "2n", 0.244, 0.5, 0.0236], ["As", "2n", 0.2594, 0.5, 0.5343]], "relaxed_in": "r²SCAN", "starting_structure": "a calculated one from the Materials Project"}, "values": {"host_band_gap_eV": 0.83, "stable_charges": [0, -1], "transition_levels": [{"charges": "0/-1", "above_valence_band_eV": 0.01, "below_conduction_band_eV": 0.81, "kind": "shallow acceptor"}], "formation_energy_with_fermi_level_at_valence_band_top_eV": {"0": 0.87, "-1": 0.88}, "formation_energy_with_fermi_level_in_mid_gap_eV": 0.47, "growth_for_these_energies": {"favours_the_defect": "most", "chemical_potentials_from_elements_at_0_K_eV": {"Sn": 0.0, "As": -0.9}, "in_equilibrium_with": ["elemental Sn", "solid SrGa₄ from the Materials Project", "solid Sr₃Ga₂As₄ from the Materials Project"]}}, "ground_state": {"method": "r²SCAN", "program": "our DFT code", "energy_above_hull_meV_per_atom": 0, "magnetic_order": "none"}, "notes_on_the_results": {"notes": ["Charges from +1 to −1 were calculated, in a supercell of 60 atoms whose images lie 9.6 Å apart. There, at one mean-value k-point, away from Γ, VASP relaxed ten defect structures with PBEsol, and then, with r²SCAN, the best at each charge that the defect held. A relaxation stops, often at its first step in the second functional, once it is predicted to gain under 4 meV more in the first or 8 meV in the second, and that gain is counted. One that runs out of steps may have up to 50 meV left. The size correction (after Kumagai and Oba) uses a static permittivity of 16.7 to 18.6 by axis. Of three sites it is on the one that is lowest at a charge of −1, by 0.15 and 0.16 eV in PBEsol. Its other charges were started only there, and on another site its levels may differ. Of the four sites that As has, only three were calculated.", "Aligned by the mean electrostatic potential, HSE06's valence-band top lies 0.13 eV below r²SCAN's, and its conduction-band bottom 0.13 eV above r²SCAN's, whose gap is 0.57 eV with the supercell's settings. Unless it is said below, a deep level stays put while those edges move, so its depth changes by that edge's shift.", "The level (0/−1) is shallow: no deeper state of its hole was found by a search that began in PBEsol, and a hydrogen-like model with a calculated band mass of 0.34 free-electron masses binds it by roughly 0.015 eV.", "At a charge of −1, it has 3 Ga at 2.62 to 2.66 Å, where As had 3 Ga at 2.55 Å.", "The remaining notes are on the crystal's structure and ground state.", "At its size, the gap in r²SCAN is typically 20 to 40% too narrow, by our tests, and can be under half the real one."]}, "run_times": {"this_property": ["Our DFT code, r²SCAN single point (20 atoms, 24 k-points): 19 s on 4 vCPUs (Intel Xeon 6975P-C).", "Our DFT code, HSE06 single point with band energies (20 atoms, 36 k-points, bands at 2 k-points): 31 min on 32 vCPUs (AMD EPYC).", "Our DFT code, r²SCAN single point with band energies (20 atoms, 48 k-points, bands at 4 k-points): 12 s on 16 vCPUs (AMD EPYC).", "Our DFT code, r²SCAN DFPT Γ-point phonons, permittivity and Born charges with their ground state (20 atoms, 84 k-points, further k-points of its own for the field's response): 9.8 min on 16 vCPUs (AMD EPYC).", "pydefect, finite-size charge corrections, 10 runs: 2 to 3 s each on 4 vCPUs, summing to 22 s.", "Its runs, timed or not, include those on the perfect crystal, and any on an element, but not those behind its hull of competing phases."]}}